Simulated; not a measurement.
{"formula": "Ti2Rh3Ir3", "space_group": "Pmmm", "property": "Mössbauer parameters", "of": {"nucleus": "193Ir"}, "method": {"name": "r²SCAN", "program": "dft", "known_error": "These runs use's own PAW data, which differ from the ground state's."}, "notes": ["Spin–orbit coupling is left out, which can move the gradients at and beside Ir. In our tests it moved some heavy elements' by next to nothing, and Bi's in Bi₂Se₃ by over half."], "values": {"sites": {"Ir1": {"isomer_shift_mm_per_s": 0.97, "quadrupole_splitting_mm_per_s": -0.93, "Vzz_1e21_V_per_m2": -5.79, "asymmetry": 0.48, "Vzz_axis": "along a"}, "Ir2": {"isomer_shift_mm_per_s": 1.05, "quadrupole_splitting_mm_per_s": -1.02, "Vzz_1e21_V_per_m2": -6.59, "asymmetry": 0.18, "Vzz_axis": "along c"}}, "mean_isomer_shift_mm_per_s": 1.02}, "structure": {"cell": {"a": 3.833, "b": 3.834, "c": 7.681}, "sites": [["Ti", "2q", 0, 0, 0.2499], ["Rh", "1b", 0.5, 0, 0], ["Rh", "1d", 0.5, 0, 0.5], ["Rh", "1e", 0, 0.5, 0], ["Ir", "1g", 0, 0.5, 0.5], ["Ir", "2t", 0.5, 0.5, 0.25]], "relaxed_in": "r²SCAN", "starting_structure": "a calculated one from the Open Quantum Materials Database"}, "ground_state": {"method": "r²SCAN", "program": "dft", "energy_above_hull_meV_per_atom": 1, "magnetic_order": "none"}, "notes_on_the_results": {"notes": ["The parameters are for atoms at rest. Velocities are for the γ ray of 73 keV. The splitting has the sign of eQVzz, for the ground level's tabulated quadrupole moment Q of +751 mb (Stone, IAEA, INDC(NDS)-0833, 2021). A site's number counts its element's sites in the structure's order.", "By Löwdin's projections in the DFT code, Ir1's d orbitals hold 7.91 electrons, and dxy + dx²−y² − (dxz + dyz)/2 − dz² is +0.06, with z along the axis of Vzz; Ir2's d orbitals hold 7.92 electrons, and dxy + dx²−y² − (dxz + dyz)/2 − dz² is +0.06, with z along the axis of Vzz. These counts move charge from anions to cations, so they compare only between sites with like neighbours, and to about 0.03 electron. A positive imbalance makes Vzz more positive, but uneven p orbitals, which aren't counted, often outweigh it.", "The isomer shift is against Ir metal, from the density at the nucleus by a straight line that is fitted to the measured shifts of 7 sites. So few sites make the known error itself unsure, and five of them are complex ions, which we calculated in salts of our own choice."]}, "run_times": {"this_property": ["r²SCAN single point with electric field gradients (8 atoms, 3,564 k-points): 3.5 min on 4 vCPUs (Intel Xeon).", "r²SCAN single point with electric field gradients on a coarser k-mesh as a check (8 atoms, 1,584 k-points): 55 s on 4 vCPUs (Intel Xeon).", "r²SCAN single point (8 atoms, 800 k-points): 35 s on 4 vCPUs (AMD EPYC).", "Together these used 20 vCPU-minutes."]}}